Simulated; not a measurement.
{"formula": "Nb2Rh9Ga", "space_group": "P4/mmm", "property": "optical response and colour of a metal", "method": {"name": "r²SCAN", "program": "dft", "known_error": "In our tests on 21 metals, its reflectance near 633 nm missed the measured one by 4 percentage points in the median, but by 19 to 28 in copper, TiN and AuAl₂, and in an earlier test by 38 in VN."}, "notes": ["The spectrum is that of independent particles, without local fields or spin–orbit coupling. The free electrons' damping isn't calculated, but taken as 0.1 eV. The transitions between bands are smeared by 0.1 eV, and their lifetimes, which would smooth peaks and dips, are left out.", "A reflectance is a flat surface's at normal incidence, and the colour is that of its mirror reflection in daylight. They and ε are means over polarisations. The film is free-standing and has that mean ε, and the sunlight is AM1.5G. The sphere is far smaller than the wavelength, and a value for a range is a mean over photon energy. The dip is the lowest clear local minimum from 390 to 750 nm, and its place is only rough.", "The lowest plasmon is taken as the first energy at which ε₁ rises through zero with an ε₂ under 2, or under 5 if that zero is sharp. The strongest peak of energy loss can lie far higher. Over 8 eV ε₁ often grazes zero, so the plasmon can be many eV wide, and another zero could have counted. Its energy hasn't been tested against measurement."], "values": {"unscreened_plasma_energy_of_free_electrons_eV": 4.88, "least_unscreened_plasma_energy_over_polarisations_eV": 4.18, "polarisation_of_plasmon_and_onset": "across c", "lowest_plasmon_eV": 23.59, "interband_onset_eV": null, "reflectance_percent": {"450 nm": 68, "550 nm": 62, "633 nm": 64, "650 nm": 64}, "permittivity_at_633_nm": {"ε1": 0.52, "ε2": 40}, "dip_in_reflectance": {"wavelength_nm": 520, "reflectance_percent": 62}, "interband_ε2": {"0.5 eV": 68, "0.75 eV": 51, "1 eV": 54, "1.25 eV": 50, "1.5 eV": 44, "2 eV": 39, "3 eV": 29, "5 eV": 7.9}, "colour_CIELAB": {"L*": 83, "a*": 3, "b*": -4, "C*": 5}, "sunlight_absorbed_by_an_opaque_piece_percent": 34, "daylight_through_a_10_nm_film_percent": 11, "width_of_hyperbolic_range_eV": 0.0, "absorption_of_a_small_sphere_in_water_um2_per_um3": {"400 to 700 nm": 7.1, "700 to 1350 nm": 2.9}, "mean_interband_ε2_from_800_to_2500_nm": 52}, "structure": {"cell": {"a": 3.861, "c": 11.475}, "sites": [["Nb", "2g", 0, 0, 0.3275], ["Rh", "1c", 0.5, 0.5, 0], ["Rh", "2e", 0, 0.5, 0.5], ["Rh", "2h", 0.5, 0.5, 0.3334], ["Rh", "4i", 0, 0.5, 0.1653], ["Ga", "1a", 0, 0, 0]], "relaxed_in": "r²SCAN", "starting_structure": "a calculated one from the Alexandria database"}, "ground_state": {"method": "r²SCAN", "program": "dft", "energy_above_hull_meV_per_atom": 8, "magnetic_order": "none"}, "notes_on_the_results": {"notes": ["The free electrons' plasma energy is 4.88 eV (5.2 across c and 4.2 along c). The plasmon is given for light polarised across c, where the crystal conducts best. That polarisation's ε₁ first rises through zero at 0.79 eV, but with an ε₂ of 55 that is too damped to count as a plasmon. The lowest zero that is sharp, or has little loss, is the plasmon at 23.59 eV.", "For light polarised across c, the ε₂ of the transitions between bands is already over 1 at 0.3 eV, the lowest energy that is looked at, so no onset is given. A clear window, in which it stays under 1 just above the plasmon, is looked for only where the plasmon lies under 5 eV.", "At 633 nm, by axis, ε is 1.0 + 41i across c and −0.50 + 37i along c.", "The absorption of a small sphere of it in water has no strong, clear peak between 0.5 and 5 eV, but rises to 54 μm² per μm³ by 5 eV. The sphere's plasmon needs ε₁ near −3.5 and a small ε₂.", "From 1.69 eV to 2.02 eV, ε₁ is negative for one polarisation and positive for another, and that is the widest of several such stretches. But to count as hyperbolic it has to be larger in size than ε₂ in both, and no such range is 0.05 eV wide. Within that stretch it comes nearest at 1.83 eV, where ε is 2.1 + 44i across c and −1.9 + 40i along c."]}, "run_times": {"this_property": ["r²SCAN single point with independent-particle optics (12 atoms, 384 k-points, 192-point k-mesh for the optics, 207 bands, k·p interpolation between the k-points): 2.8 min on 4 vCPUs (Intel Xeon)."]}}